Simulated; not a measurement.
{"formula": "Sc8C2N3", "space_group": "C2/m", "property": "electric field gradients and quadrupole couplings", "method": {"name": "r²SCAN", "program": "dft", "known_error": "In our tests on 74 crystals, 83 quadrupole couplings of various elements lay typically 10% from the measured ones, and within 25% four times in five, though small ones can be far off."}, "notes": ["The gradients are for atoms at rest. Vzz is the tensor's principal value of largest size. A coupling is the size of eQVzz/h, for the isotope's tabulated quadrupole moment Q (Stone, IAEA, INDC(NDS)-0833, 2021). A site's number counts its element's sites in the structure's order."], "caution": "Some of these results are doubtful; see the notes after them.", "structure": {"cell": {"a": 11.286, "b": 6.529, "c": 5.632, "beta": 109.16}, "sites": [["Sc", "4i", 0.117, 0, 0.7409], ["Sc", "4i", 0.3793, 0, 0.28], ["Sc", "8j", 0.1252, 0.2398, 0.2626], ["C", "4i", 0.2517, 0, 0.5038], ["N", "2a", 0, 0, 0], ["N", "4h", 0, 0.2503, 0.5]], "relaxed_in": "r²SCAN", "starting_structure": "a calculated one from the Alexandria database"}, "values": {"sites": {"Sc1": {"Vzz_1e21_V_per_m2": -4.75, "asymmetry": 0.12, "Vzz_axis": "along its bonds to C and N", "isotope": "45Sc", "quadrupole_coupling_size_MHz": 25.3, "highest_NQR_line_MHz": 5.4}, "Sc2": {"Vzz_1e21_V_per_m2": -1.66, "asymmetry": 0.33, "Vzz_axis": "towards a neighbouring C", "isotope": "45Sc", "quadrupole_coupling_size_MHz": 8.81, "highest_NQR_line_MHz": 1.87}, "Sc3": {"Vzz_1e21_V_per_m2": -3.67, "asymmetry": 0.56, "Vzz_axis": "along its bonds to C and N", "isotope": "45Sc", "quadrupole_coupling_size_MHz": 19.5, "highest_NQR_line_MHz": 4.05}, "C": {"Vzz_1e21_V_per_m2": 0.72, "asymmetry": 0.06}, "N1": {"Vzz_1e21_V_per_m2": -0.78, "asymmetry": 0.47, "isotope": "14N", "quadrupole_coupling_size_MHz": 0.385, "highest_NQR_line_MHz": 0.334}, "N2": {"Vzz_1e21_V_per_m2": 0.68, "asymmetry": 0.85, "isotope": "14N", "quadrupole_coupling_size_MHz": 0.338, "highest_NQR_line_MHz": 0.325}}}, "ground_state": {"method": "r²SCAN", "program": "dft", "energy_above_hull_meV_per_atom": 23, "magnetic_order": "none"}, "notes_on_the_results": {"notes": ["At C, N1 and N2, a coarser mesh of k-points may change the gradient by up to a quarter, or by 0.04 × 10²¹ V/m² where it is small.", "Where the asymmetry is near 1, Vzz's sign and axis say little."]}, "run_times": {"this_property": ["r²SCAN single point with electric field gradients, 2 runs (13 atoms): 11 s (480 k-points) and 19 s (1,000 k-points) on 16 vCPUs (AMD EPYC)."]}}